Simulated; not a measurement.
{"formula": "CuI", "space_group": "P6_3mc", "property": "Bader charges", "method": {"name": "r²SCAN+rVV10, with Bader's analysis of the density", "program": "our DFT code", "known_error": "In our tests on over 100 crystals, our DFT code's and VASP's mean charges of an element differed by 0.01 e in the median, and by about 0.3 e at most, in perchlorates, where our DFT code's match a calculation with all the electrons."}, "notes": ["A Bader charge is not an oxidation state: in a salt it's usually smaller, and in an alloy it also counts how the atoms share the space.", "Our own script averages the atoms' charges, and gives any maximum of the density on a bond between two like atoms of a non-metal or metalloid to those atoms.", "The values leave out spin–orbit coupling.", "The remaining notes are on the crystal's structure and ground state.", "r²SCAN binds monovalent Cu in halides too weakly against divalent Cu and the metal, by 0.3 to 0.5 eV for each Cu atom in our tests against measurement. So it makes the real CuCl, CuBr and CuI unstable, and halides with less Cu too stable.", "r²SCAN+rVV10 puts Cu's and Ag's filled d levels too high, so such a compound's gap is typically 1 to 2 eV too narrow, and can close.", "With spin–orbit coupling a gap in r²SCAN+rVV10 is usually too narrow, so it needn't be nearer the real one than the gap without."], "caution": "The crystal's structure or ground state is in some doubt; see the notes after the results.", "structure": {"cell": {"a": 4.212, "c": 6.958}, "sites": [["Cu", "2b", "1/3", "2/3", 0], ["I", "2b", "1/3", "2/3", 0.3711]], "relaxed_in": "r²SCAN+rVV10", "starting_structure": "a calculated one from the Materials Project"}, "values": {"mean_charges_e": {"Cu": 0.37, "I": -0.37}, "mean_basin_volumes_Å3": {"Cu": 16.4, "I": 37.1}}, "ground_state": {"method": "r²SCAN+rVV10", "program": "our DFT code", "energy_above_hull_meV_per_atom": 28, "magnetic_order": "none"}, "notes_on_the_results": {"notes": ["The remaining notes are on the crystal's structure and ground state.", "Another structure of this formula, one from the Materials Project in space group P3m1, lies 14 meV per atom below the crystal."]}, "run_times": {"this_property": ["Our DFT code, r²SCAN+rVV10 single point with Bader charges (4 atoms, 486 k-points): 19 s on 4 vCPUs (Intel Xeon)."]}}